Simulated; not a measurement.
{"material": "amorphous SiO₂/largely crystalline HfO₂ with an oxide layer of 75% V and 25% Sr", "family": "dipole layers between amorphous silica and largely crystalline hafnia", "design": {"dopant": "V", "codopant": "Sr", "share": 25}, "added_cations_1e14_per_cm2": {"Sr": 1.81, "V": 5.44}, "method": "Learned potentials made this structure. NEP89 quenched the two films, and PET-MAD relaxed them, and then, with every mass set to 25 u, melted the middle of the stack at 5000 K, held it at 3200 K for 4.5 ps, cooled it to 1400 K in 9 ps and then to 100 K, and relaxed it. r²SCAN at 500 eV (PAW, Γ point, dipole correction) then relaxed it for up to 12 steps, towards 0.12 eV/Å. Atoms tagged 0 stayed where the potentials put them, and those tagged 2 moved as one body. The undoped stacks' and crystalline oxides' values were calculated beforehand in the DFT code, with the same PAW files. A threshold shift is the vacuum step of a blank, which is the same stack with a layer of HfO₂, less this stack's.", "check_against_measurements": "This method missed its check: for six elements, differences between mean shifts were 0.32 V off, where 0.25 was allowed and predicting no change gives 0.44. That supports a large change's direction, and not its size. The other quantities are unchecked. Measured with Sr alone, in other stacks: the most negative of five caps of unknown dose (Kirsch et al., Applied Physics Letters, 2008), whose shifts were 0.25 to 0.6 V in size (Sivasubramani et al., VLSI Symposium 2007). No measured shift was compared for V.", "limits": "There is no silicon channel, gate metal or fixed charge, and the layer was put at the interface by hand. The potentials have no explicit long-range electrostatics. PET-MAD's energies favour large dipoles more than r²SCAN's do, so it probably exaggerates differences between layers. The slab's free faces can set its gap. The melt's height is fixed by an assumed volume for each oxide, which the added thickness mostly repeats.", "note": "This is one small glass. Its step scatters from glass to glass by 0.6 to 1.2 V, depending on the layer, so only the mean of many is a prediction. A state's shares are as the DFT code divides it among the atoms, and another division would give other shares.", "zero_of_the_shifts": "The blank only adds HfO₂ to HfO₂, which should shift nothing, yet its vacuum step lies 0.26 ± 0.05 V from that of the stack with no layer, for an unknown cause. So the zero of these shifts is unsure by about that much, and those from the blank were mostly more negative than the measured ones.", "threshold_shift_of_all_cells_V": {"mean": -0.378, "standard_error": 0.071, "cells": 126, "mean_from_the_stack_with_no_layer": -0.111}, "r2SCAN": {"vacuum_step_hafnia_less_silica_eV": -1.04, "slab_gap_eV": 2.022, "highest_filled_state_shares": {"Si": 0.0, "O": 0.95, "Hf": 0.05, "V": 0.0, "Sr": 0.0}, "lowest_empty_state_shares": {"Si": 0.0, "O": 0.27, "Hf": 0.03, "V": 0.69, "Sr": 0.0}, "threshold_shift_V": -0.586, "largest_force_left_eV_per_angstrom": 0.065, "dopants": {"Sr": {"effective_coordination_number": 5.13, "oxygen_bond_angstrom": 2.504, "share_of_its_oxygens_on_Si": 0.27, "share_of_its_oxygens_on_Hf": 0.27}, "V": {"effective_coordination_number": 3.83, "oxygen_bond_angstrom": 1.721, "share_of_its_oxygens_on_Si": 0.09, "share_of_its_oxygens_on_Hf": 0.65}}, "Si_O_Si_bridges": 47, "oxygens_on_one_Si": 3, "O_O_bonds": 0}, "structure_from_the_learned_potentials": {"cell_angstrom": [10.5, 10.5, 30.0], "elements": "Si Si O O Si O O Si O Si Si Si O O O O Si Si O O O O Si O O O O O Si O Si O O O O O Si O Si O Si O O O O O O O O O Si O Si Si Si Si O Si O O O O O Si Si O O O O O O Si O O O O O O Hf O O O O O Hf O O Hf O Hf O O Hf O O O Hf Hf O Hf Hf O O Hf O O O O Hf Hf O Hf Hf Hf O O O O Hf O O O O O O O Hf O Hf Hf O O Hf O O O O Hf Hf Hf O Hf O O O V Sr O V O V O O O O O V O O O O O V O O O V O Sr", "tags": "1001111011100101110100101010010110101001110001111110100011100001001110101122122121122222211111211212222112122221212111122211111121222121212111221111111111111111111111111", "positions_angstrom": [[5.953, 2.982, 11.862], [10.06, 7.42, 6.424], [2.42, 7.739, 7.562], [3.694, 8.076, 9.87], [0.106, 0.01, 13.458], [0.675, 3.381, 9.644], [6.193, 5.799, 10.181], [6.4, 3.985, 6.97], [5.687, 10.417, 10.96], [3.003, 1.618, 11.913], [8.542, 1.669, 12.178], [7.18, 6.887, 6.118], [9.618, 8.591, 7.476], [8.082, 0.948, 10.789], [2.889, 2.609, 8.486], [0.684, 9.461, 9.876], [0.62, 3.431, 11.257], [7.282, 4.628, 9.74], [6.654, 5.325, 6.028], [0.444, 4.99, 11.703], [2.307, 5.9, 5.767], [6.117, 7.909, 5.387], [4.933, 5.28, 11.087], [0.992, 3.598, 6.96], [4.102, 4.316, 10.106], [8.722, 7.001, 5.558], [10.03, 7.294, 10.732], [6.251, 1.048, 8.534], [8.091, 9.01, 7.84], [5.511, 4.467, 12.382], [3.432, 8.661, 8.412], [1.384, 1.015, 13.241], [3.731, 0.449, 12.941], [0.709, 1.144, 8.408], [6.183, 9.925, 13.646], [4.889, 4.062, 7.54], [9.602, 5.882, 11.386], [2.571, 5.163, 8.241], [4.986, 8.916, 6.012], [1.873, 7.945, 11.736], [1.612, 0.17, 9.361], [10.354, 9.353, 12.368], [0.806, 8.001, 5.52], [0.138, 6.085, 7.185], [6.625, 2.439, 6.389], [2.335, 0.835, 10.659], [9.187, 0.801, 13.403], [6.688, 3.27, 10.423], [9.796, 2.646, 11.772], [8.714, 5.076, 10.308], [3.426, 7.764, 11.418], [2.778, 10.134, 8.405], [0.476, 8.514, 11.16], [1.266, 2.675, 8.295], [3.678, 4.028, 8.606], [6.469, 0.862, 6.909], [3.841, 6.245, 11.742], [5.149, 10.038, 12.492], [7.155, 2.348, 12.752], [7.447, 4.266, 8.169], [7.717, 10.283, 6.853], [4.834, 8.659, 7.618], [3.55, 8.438, 5.325], [6.884, 0.264, 9.898], [1.484, 5.181, 7.015], [7.299, 7.582, 7.603], [2.073, 3.034, 11.973], [7.675, 9.454, 9.332], [0.737, 9.873, 14.849], [5.354, 0.035, 5.984], [4.402, 8.595, 12.354], [2.321, 7.546, 5.948], [7.893, 6.035, 15.332], [5.141, 4.188, 20.427], [3.658, 4.366, 24.624], [6.104, 7.86, 24.671], [10.242, 2.276, 18.426], [6.424, 6.109, 22.859], [7.54, 0.861, 23.139], [4.916, 1.936, 18.958], [3.703, 6.105, 22.663], [0.035, 0.4, 20.32], [2.476, 7.789, 20.919], [8.957, 9.608, 22.662], [7.541, 4.36, 23.145], [8.911, 7.861, 24.62], [3.657, 0.861, 24.614], [2.292, 7.858, 23.141], [6.099, 0.856, 24.664], [3.711, 2.479, 17.118], [5.614, 8.436, 17.367], [2.503, 2.532, 18.855], [9.106, 9.664, 20.59], [2.668, 4.402, 21.047], [8.905, 0.863, 24.616], [7.359, 2.394, 19.261], [4.068, 9.676, 17.294], [10.205, 6.108, 24.248], [2.629, 0.798, 20.87], [2.292, 4.36, 23.145], [4.957, 9.606, 24.243], [6.422, 2.611, 22.857], [1.177, 9.609, 22.861], [6.776, 4.54, 19.086], [3.126, 9.177, 15.609], [6.103, 4.356, 24.675], [10.296, 4.733, 14.767], [8.951, 2.614, 22.663], [4.954, 6.107, 24.251], [2.289, 0.86, 23.143], [3.702, 2.616, 22.664], [1.309, 7.243, 19.158], [7.544, 7.858, 23.144], [3.67, 2.684, 20.542], [1.173, 6.108, 22.854], [10.253, 8.068, 20.187], [7.759, 7.915, 20.992], [0.234, 5.691, 19.569], [1.277, 0.872, 18.862], [8.909, 4.366, 24.621], [3.705, 9.606, 22.658], [1.172, 2.609, 22.854], [3.193, 2.446, 15.083], [2.662, 9.523, 18.853], [8.009, 9.427, 18.77], [3.028, 6.174, 18.79], [2.602, 0.557, 14.907], [5.212, 4.003, 17.478], [10.204, 9.608, 24.25], [4.044, 5.927, 20.548], [0.854, 7.856, 24.671], [0.848, 0.86, 24.672], [4.954, 2.609, 24.25], [4.522, 6.331, 16.069], [0.852, 4.356, 24.671], [7.859, 6.382, 18.889], [3.661, 7.859, 24.613], [3.725, 9.456, 20.614], [10.203, 2.609, 24.248], [9.076, 6.248, 20.506], [5.383, 9.938, 19.357], [6.469, 7.903, 19.154], [6.428, 9.607, 22.851], [8.951, 6.111, 22.662], [2.845, 4.431, 16.776], [8.789, 10.023, 17.269], [2.22, 4.541, 14.278], [8.235, 1.195, 16.892], [4.118, 5.432, 17.347], [2.239, 0.869, 16.939], [8.623, 2.475, 18.028], [8.815, 6.142, 12.764], [5.024, 7.807, 20.627], [8.259, 4.028, 17.584], [4.528, 2.246, 11.645], [2.16, 6.973, 14.634], [1.296, 8.041, 15.48], [5.43, 6.1, 18.833], [8.38, 9.048, 16.055], [5.136, 1.126, 21.264], [10.198, 7.5, 14.951], [10.425, 10.077, 17.673], [9.302, 6.028, 14.504], [7.555, 0.534, 20.922], [1.284, 7.604, 17.133], [7.809, 4.661, 20.841], [6.101, 0.99, 19.937], [4.758, 0.795, 16.521], [6.327, 7.975, 15.034]]}, "structure_after_r2SCAN": {"cell_angstrom": [10.5, 10.5, 30.0], "elements": "Si Si O O Si O O Si O Si Si Si O O O O Si Si O O O O Si O O O O O Si O Si O O O O O Si O Si O Si O O O O O O O O O Si O Si Si Si Si O Si O O O O O Si Si O O O O O O Si O O O O O O Hf O O O O O Hf O O Hf O Hf O O Hf O O O Hf Hf O Hf Hf O O Hf O O O O Hf Hf O Hf Hf Hf O O O O Hf O O O O O O O Hf O Hf Hf O O Hf O O O O Hf Hf Hf O Hf O O O V Sr O V O V O O O O O V O O O O O V O O O V O Sr", "tags": "1001111011100101110100101010010110101001110001111110100011100001001110101122122121122222211111211212222112122221212111122211111121222121212111221111111111111111111111111", "positions_angstrom": [[5.848, 3.007, 11.877], [10.06, 7.42, 6.424], [2.42, 7.739, 7.562], [3.682, 8.087, 9.876], [0.073, 0.104, 13.322], [0.622, 3.427, 9.588], [6.122, 5.816, 10.15], [6.4, 3.985, 6.97], [5.603, 10.436, 10.904], [2.84, 1.618, 11.96], [8.462, 1.738, 12.148], [7.18, 6.887, 6.118], [9.618, 8.591, 7.476], [8.01, 0.961, 10.794], [2.889, 2.609, 8.486], [0.689, 9.435, 9.8], [0.533, 3.484, 11.194], [7.212, 4.634, 9.734], [6.654, 5.325, 6.028], [0.352, 5.034, 11.681], [2.307, 5.9, 5.767], [6.117, 7.909, 5.387], [4.874, 5.305, 11.079], [0.992, 3.598, 6.96], [4.057, 4.313, 10.115], [8.722, 7.001, 5.558], [10.016, 7.317, 10.691], [6.251, 1.048, 8.534], [8.091, 9.01, 7.84], [5.456, 4.514, 12.378], [3.432, 8.661, 8.412], [1.387, 1.073, 13.052], [3.652, 0.411, 12.921], [0.709, 1.144, 8.408], [6.162, 10.054, 13.574], [4.889, 4.062, 7.54], [9.517, 5.933, 11.347], [2.571, 5.163, 8.241], [4.986, 8.916, 6.012], [1.85, 8.035, 11.751], [1.608, 0.169, 9.344], [10.282, 9.458, 12.241], [0.806, 8.001, 5.52], [0.138, 6.085, 7.185], [6.625, 2.439, 6.389], [2.305, 0.849, 10.629], [9.174, 0.912, 13.363], [6.591, 3.289, 10.424], [9.695, 2.714, 11.685], [8.644, 5.106, 10.281], [3.4, 7.802, 11.426], [2.778, 10.134, 8.405], [0.451, 8.546, 11.111], [1.266, 2.675, 8.295], [3.678, 4.028, 8.606], [6.469, 0.862, 6.909], [3.762, 6.263, 11.727], [5.091, 10.092, 12.452], [7.089, 2.406, 12.742], [7.447, 4.266, 8.169], [7.717, 10.283, 6.853], [4.834, 8.659, 7.618], [3.55, 8.438, 5.325], [6.844, 0.257, 9.892], [1.484, 5.181, 7.015], [7.299, 7.582, 7.603], [1.975, 3.092, 11.89], [7.659, 9.455, 9.33], [0.67, 10.008, 14.721], [5.354, 0.035, 5.984], [4.425, 8.59, 12.356], [2.321, 7.546, 5.948], [7.773, 6.19, 15.274], [4.851, 4.353, 20.202], [3.35, 4.6, 24.443], [5.795, 8.094, 24.49], [9.937, 2.478, 18.266], [6.115, 6.343, 22.678], [7.232, 1.095, 22.958], [4.558, 2.0, 18.683], [3.394, 6.339, 22.482], [-0.248, 0.628, 20.155], [2.188, 8.011, 20.75], [8.648, 9.842, 22.482], [7.232, 4.594, 22.964], [8.602, 8.095, 24.439], [3.349, 1.095, 24.434], [1.983, 8.092, 22.96], [5.79, 1.09, 24.483], [3.38, 2.735, 16.933], [5.476, 8.67, 17.199], [2.185, 2.822, 18.691], [8.845, 9.882, 20.416], [2.396, 4.632, 20.87], [8.596, 1.097, 24.435], [7.028, 2.587, 19.038], [3.962, 9.918, 17.232], [9.896, 6.342, 24.067], [2.343, 1.027, 20.674], [1.983, 4.594, 22.964], [4.648, 9.84, 24.062], [6.114, 2.845, 22.676], [0.868, 9.843, 22.68], [6.525, 4.742, 18.894], [2.871, 9.285, 15.707], [5.794, 4.59, 24.494], [10.148, 4.875, 14.712], [8.642, 2.848, 22.482], [4.646, 6.341, 24.07], [1.98, 1.094, 22.963], [3.393, 2.85, 22.484], [1.025, 7.409, 19.033], [7.235, 8.092, 22.964], [3.369, 2.906, 20.351], [0.864, 6.342, 22.673], [9.967, 8.266, 20.026], [7.468, 8.132, 20.815], [-0.026, 5.861, 19.466], [1.037, 1.099, 18.722], [8.6, 4.6, 24.44], [3.396, 9.84, 22.478], [0.863, 2.843, 22.673], [2.897, 2.643, 14.895], [2.448, 9.758, 18.682], [7.785, 9.632, 18.59], [2.783, 6.383, 18.629], [2.531, 0.682, 14.87], [4.936, 4.196, 17.355], [9.895, 9.842, 24.069], [3.794, 6.119, 20.388], [0.545, 8.09, 24.49], [0.539, 1.094, 24.492], [4.645, 2.843, 24.069], [4.381, 6.551, 15.969], [0.543, 4.59, 24.49], [7.629, 6.586, 18.707], [3.352, 8.093, 24.432], [3.453, 9.65, 20.448], [9.894, 2.843, 24.067], [8.802, 6.451, 20.345], [5.157, 10.112, 19.226], [6.243, 8.095, 19.016], [6.119, 9.841, 22.67], [8.642, 6.345, 22.482], [2.615, 4.672, 16.555], [8.595, 10.203, 17.096], [2.022, 4.718, 14.045], [7.999, 1.361, 16.688], [3.881, 5.65, 17.208], [1.945, 1.156, 16.806], [8.342, 2.656, 17.821], [8.687, 6.226, 12.688], [4.737, 8.012, 20.456], [7.988, 4.225, 17.402], [4.414, 2.273, 11.743], [2.073, 7.11, 14.607], [1.152, 8.178, 15.395], [5.187, 6.311, 18.684], [8.253, 9.186, 15.901], [4.869, 1.401, 21.073], [10.082, 7.672, 14.718], [10.224, 10.269, 17.511], [9.172, 6.172, 14.429], [7.26, 0.743, 20.72], [0.962, 7.712, 17.024], [7.504, 4.874, 20.662], [5.822, 1.215, 19.75], [4.377, 0.973, 16.144], [6.215, 8.075, 14.907]]}, "run_times": ["melt and quench of 2 cells with the learned potential PET-MAD, 64 runs (169 atoms): 2,301 to 7,429 s each on 4 vCPUs (AMD EPYC, Intel Xeon).", "r²SCAN relaxation, 128 runs (169 atoms): 111 to 795 s each on 16 vCPUs (AMD EPYC, Intel Xeon).", "HSE06 single point, 4 runs (169 atoms): 723 to 1,147 s each on 16 vCPUs (AMD EPYC, Intel Xeon)."]}